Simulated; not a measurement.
{"formula": "U3Cu3Sn4", "space_group": "I-43d", "property": "relaxed structure and formation energy", "method": {"name": "r²SCAN", "program": "dft", "known_error": "On compounds of Pa to Cm in our tests, with or without rVV10, it missed over 50 measured formation enthalpies by 0.07 to 0.08 eV per atom and 147 volumes by 2.2% on average. Its competing phases and elements may have used any of our builds. Put on one zero, their energies agreed within 0.13 meV per atom in nine of ten, but about one magnetic run in fifty ended in another state."}, "notes": ["A learned potential took the relaxation's first steps, and DFT finished it. No distortion of lower symmetry was looked for, except any that an order of spins or orbitals brings, so the crystal may be unstable against one.", "The values with spin–orbit coupling rest on a further run, with no atom moved and the spins started along c. All the others leave it out. With Pa to Cm we haven't tested the coupling's effect on the formation energy against measurement, and it can differ much between functionals and between programs.", "The hull is built from a list of measured and predicted phases of these elements, in the same method. Most of those were relaxed by a learned potential and then loosely by DFT, which in a few left the potential's cell as it was.", "In our tests the cohesive energies of 22 transition metals missed by 0.4 eV per atom on average, and a compound carries its elements' errors in proportion.", "In our tests the cohesive energies of Th to Cm missed by up to 1 eV per atom.", "The states at the Fermi level are averaged over about 0.1 eV.", "The formation energy is relative to α-U, fcc Cu and grey Sn.", "Our list of phases has no other structure of this formula, so none was compared.", "r²SCAN puts grey tin, the reference for Sn, about 0.1 eV per atom too far below white tin, the metal (against the real difference in Mehl et al., arXiv:2010.07168). So a metal's formation energy can be about 0.1 eV too high for each Sn atom, as our fit to measured intermetallics also finds, with a wide scatter. That changes its energy above the hull only where elemental Sn is a competing phase.", "A partly filled 5f shell has several states in r²SCAN, and a calculation can end in one that is up to 0.1 eV per atom above the lowest, with another gap and another ranking of the magnetic orders. In our tests, r²SCAN's volumes for metals with moments on uranium ran from 4% too small to 7% too large.", "The moments on uranium are the spins alone, without the orbital moment, which opposes the spin and is usually as large or larger. The real moments on uranium, and their order, may be quite different, and in many such metals they vanish.", "Uranium has no stable isotope, so this crystal is radioactive.", "DFT can miss strong correlation in the 5f bands of uranium, so the real states at the Fermi level may be quite different.", "r²SCAN can give a metal moments that are too large, or that the real one lacks, and can choose the wrong order."], "caution": "Some of these results are doubtful; see the notes after them.", "structure": {"cell": {"a": 9.615}, "sites": [["U", "12a", 0.375, 0, 0.25], ["Cu", "12b", 0.875, 0, 0.25], ["Sn", "16c", 0.0812, 0.0812, 0.0812]], "relaxed_in": "r²SCAN", "before_relaxation": {"source": "a calculated one from the Materials Project", "space_group": "I-43d", "cell": {"a": 9.545}, "sites": [["U", "12a", 0.375, 0, 0.25], ["Cu", "12b", 0.875, 0, 0.25], ["Sn", "16c", 0.0831, 0.0831, 0.0831]]}}, "values": {"formation_energy_eV_per_atom": -0.252, "energy_above_hull_meV_per_atom": 0, "cohesive_energy_eV_per_atom": 4.36, "band_gap_eV": 0.0, "states_at_fermi_level_per_eV_per_atom": 0.67, "unenhanced_sommerfeld_coefficient_mJ_per_K2_per_mol_of_atoms": 1.58, "density_g_per_cm3": 10.31, "volume_Å3_per_atom": 22.22, "magnetic_order": "antiferromagnetic", "kind_of_order_is_decided_in_this_method": true, "net_moment_μB_per_formula_unit": 0.0, "formation_energy_with_spin_orbit_eV_per_atom": -0.253, "band_gap_with_spin_orbit_eV": 0.0, "states_at_fermi_level_with_spin_orbit_per_eV_per_atom": 0.74, "dimensions_of_bonding": 3, "is_polar": false, "nearest_neighbours_Å": {"Cu–Sn": 2.68, "U–Cu": 2.94}, "neighbours": {"U": "4 Cu at 2.94 Å and 8 Sn (4 at 3.31 and 4 at 3.35 Å)", "Cu": "4 Sn at 2.68 Å and 4 U at 2.94 Å", "Sn": "3 Cu at 2.68 Å and 6 U (3 at 3.31 and 3 at 3.35 Å)"}, "shortest_distances_of_other_pairs_Å": {"Sn–Sn": 3.6}, "lowest_mixture_of_other_formulas": [{"formula": "U3Cu4Sn4", "space_group": "Immm", "share_of_atoms": 0.825, "formation_energy_eV_per_atom": -0.226, "structure_is_by_analogy": true}, {"formula": "USn2", "space_group": "Cmmm", "share_of_atoms": 0.125, "formation_energy_eV_per_atom": -0.304, "structure_is_by_analogy": true}, {"formula": "U2Sn", "space_group": "C2/m", "share_of_atoms": 0.05, "formation_energy_eV_per_atom": -0.174, "structure_is_from": "Alexandria"}], "energy_above_that_mixture_meV_per_atom": -19}, "measured": ["The measured magnetic order is antiferromagnetic, down to 1.7 K, from heat capacity and magnetisation, on single crystals (Shlyk et al., arXiv:cond-mat/0003214, 2000).", "The measured Néel temperature is 12 ± 1 K, by magnetic susceptibility, on a single crystal (Shlyk et al., arXiv:cond-mat/0003214, 2000).", "The measured Weiss temperature is −11 K, from a fit above 30 K, from the magnetic susceptibility, on a single crystal (Shlyk et al., arXiv:cond-mat/0003214, 2000).", "The measured effective moment of the f ion is 3.3 μB, fitted above 30 K, from the magnetic susceptibility, on a single crystal (Shlyk et al., arXiv:cond-mat/0003214, 2000).", "A real order can be non-collinear, or repeat over a longer distance than any of the few arrangements that are calculated.", "Measured: Sommerfeld coefficient 114 mJ/(K²·mol of atoms) (Y3Au3Sb4 type, polycrystal, C/T extrapolated to 0 K including low-temperature upturn, antiferromagnetic state).", "Measured: band gap 0 eV (Y3Au3Sb4 type, a metal, no gap)."], "notes_on_the_results": {"notes": ["The relaxed crystal is itself among the listed phases, one from the Materials Project, and the Materials Project or the COD lists a sample in its space group.", "In its magnetic order, a distortion strains the crystal by up to 0.9% and shifts atoms by up to 0.03 Å, which is averaged out in the structure that is given."]}, "run_times": {"relaxation_and_ground_state": ["r²SCAN single point, 2 runs (20 atoms, spin-polarised): 2.3 min (3×3×3 k-mesh) and 3.9 min (108 k-points, light settings) on 4 vCPUs (AMD EPYC).", "r²SCAN single point, 9 runs (20 atoms, spin-polarised): from 75 s to 32 min (both of those: 5×5×5 k-mesh, light settings) on 16 vCPUs (AMD EPYC), summing to 75 min.", "r²SCAN single point (20 atoms, 6×6×6 k-mesh, spin-polarised): 28 min on 32 vCPUs (Intel Xeon).", "r²SCAN relaxation, 2 runs (20 atoms, 5×5×5 k-mesh, spin-polarised, 5 steps): 4.7 to 29 min each on 16 vCPUs (AMD EPYC).", "r²SCAN relaxation, 3 runs (spin-polarised): from 46 min (20 atoms, 5×5×5 k-mesh, 6 steps) to 3.8 h (40 atoms, 108 k-points, 2 steps) on 32 vCPUs, summing to 7.0 h.", "r²SCAN single point (20 atoms, 5×5×5 k-mesh, light settings): 22 s on 4 vCPUs (AMD EPYC).", "r²SCAN single point, 4 runs (spin-polarised): from 2.1 min (20 atoms, 5×5×5 k-mesh, light settings) to 27 min (40 atoms, 64 k-points, light settings) on 16 vCPUs (AMD EPYC), summing to 39 min.", "r²SCAN relaxation, with its SCF unconverged, 3 runs (spin-polarised): from 12 min (20 atoms, 5×5×5 k-mesh) to 1.7 h (40 atoms, 108 k-points) on 16 vCPUs (AMD EPYC), summing to 2.2 h.", "r²SCAN single point, with its SCF unconverged (20 atoms, 6×6×6 k-mesh, spin-polarised): 20 min on 16 vCPUs (AMD EPYC).", "r²SCAN single point with band energies (20 atoms, 6×6×6 k-mesh, bands at 150 k-points, spin-polarised): 20 min on 16 vCPUs (AMD EPYC).", "r²SCAN single point with density of states (20 atoms, 45 k-points, 360-point k-mesh for the density of states, spin-polarised): 5.5 min on 16 vCPUs (AMD EPYC).", "r²SCAN+SOC single point with density of states (20 atoms, 45 k-points, 360-point k-mesh for the density of states): 4.8 min on 16 vCPUs (AMD EPYC).", "Together these used 327 vCPU-hours."]}}